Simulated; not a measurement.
{"material": "amorphous Mg₀.₇Si₀.₃O₁.₃ on GaN", "family": "amorphous insulators on GaN and silicon carbide", "design": {"channel": "GaN", "host": "Mg", "guest": "Si", "share": 0.3, "nitrogen": 0}, "what": "one cell of amorphous Mg₀.₇Si₀.₃O₁.₃", "formula": "Mg38O70Si16", "method": "Quenched from the melt with the learned potential PET-MAD, which also gave the vibrations, and relaxed with its cell in r²SCAN (our DFT code). The gap with vibrations is from one snapshot, so its difference from the gap at rest is noisy. A gap is at Γ. It passes over one filled level for every 20 anions, and up to as many empty ones that are spread over fewer than ten atoms. The optical permittivity is from r²SCAN in VASP.", "check_against_measurements": {"summary": "Barriers for holes were compared with 18 photoemission values from three groups, mostly of simple oxides on GaN. A change of insulator within one group's values was 0.63 eV off, against 1.03 eV for predicting no change, but among the metal oxides alone it was hardly better than predicting no change. Barriers for electrons failed the same check (1.6 eV off, no better than no change), and oxynitrides, the interface's own dipole and the other properties are unchecked.", "properties": {"barrier for holes": {"bar": "missed, with an error in a change of 0.63 eV, where 0.5 was allowed and predicting no change gives 1.03", "least_change_taken_as_resolved": "0.65 eV"}}, "failed": {"barrier for electrons": "an error in a change of 1.63 eV, against a bar of 0.50 and 1.60 for predicting no change"}}, "known_limit": "Against 12 measured cases on GaN and SiC, ten of this method's conduction edges were within about 0.8 eV, as often high as low. MgO's was about 3 eV too low, and that of an oxide of Al and Ti 1.5 eV too high. So a change in the barrier for electrons between insulators was no better than predicting none.", "caveats": ["By our own rule, a cell is partly crystallised if its cations' strongest Bragg peak is over half a perfect crystal's. Glassy ones have 0.15 to 0.4 of it, and some lie between.", "The hybrid's gaps of these glasses can miss those of real films by about 2 eV either way. Silica's is 9.9 eV against a measured 8.9 (Afanas'ev and Stesmans, 2000), and MgO's barriers on GaN are 2.3 eV for holes and 0.1 for electrons, against a measured 1.2 and 2.8 (Supardan and colleagues, 2019)."], "quench_ps": 14.7, "partly_crystallised": false, "density_g_cm3": 2.888, "optical_permittivity_zz": 2.616, "gap_ev": {"r2scan": 4.255, "hse06": 5.329, "dielectric_dependent_pbe0": 7.375, "dielectric_dependent_pbe0_with_vibrations": 7.224}, "cations": {"Mg": {"anions_around": 4.974, "median_bond_angstrom": 2.047}, "Si": {"anions_around": 4.0, "median_bond_angstrom": 1.635}}, "largest_force_left_ev_angstrom": 0.04, "structure_from_learned_potential": {"lattice_angstrom": [[11.267, 0.0, 0.0], [0.0, 11.267, 0.0], [0.0, 0.0, 11.267]], "sites_fractional": [["Mg", 0.7379, 0.5222, 0.3448], ["Mg", 0.6869, 0.4795, 0.0395], ["O", 0.3358, 0.7023, 0.0516], ["Mg", 0.8839, 0.7815, 0.9948], ["O", 0.6155, 0.4632, 0.2143], ["O", 0.3872, 0.0395, 0.0237], ["O", 0.1403, 0.2515, 0.6315], ["Mg", 0.6163, 0.9276, 0.8898], ["Mg", 0.178, 0.7705, 0.9717], ["O", 0.3766, 0.3223, 0.2755], ["Mg", 0.4577, 0.39, 0.1386], ["O", 0.4099, 0.0803, 0.3168], ["Mg", 0.0326, 0.123, 0.9103], ["O", 0.7416, 0.489, 0.867], ["O", 0.7312, 0.3917, 0.4865], ["O", 0.258, 0.7443, 0.4626], ["Mg", 0.8018, 0.1558, 0.6956], ["Si", 0.4156, 0.4809, 0.8966], ["O", 0.5077, 0.8125, 0.9539], ["Mg", 0.1067, 0.2668, 0.4523], ["O", 0.4195, 0.6032, 0.8254], ["O", 0.0692, 0.4999, 0.8117], ["O", 0.2607, 0.8431, 0.8381], ["O", 0.8025, 0.1021, 0.5254], ["Si", 0.6824, 0.0876, 0.438], ["Si", 0.7808, 0.3662, 0.8071], ["O", 0.9664, 0.3877, 0.4784], ["O", 0.4333, 0.7142, 0.6182], ["Mg", 0.4258, 0.5384, 0.6586], ["O", 0.3661, 0.1721, 0.6759], ["O", 0.1365, 0.8993, 0.0806], ["Mg", 0.7235, 0.647, 0.7645], ["Mg", 0.1276, 0.4319, 0.9646], ["Si", 0.606, 0.4411, 0.538], ["O", 0.9076, 0.855, 0.4345], ["Mg", 0.9685, 0.5748, 0.1295], ["O", 0.2138, 0.1507, 0.2164], ["O", 0.9113, 0.9701, 0.9252], ["Mg", 0.8591, 0.7688, 0.5855], ["Mg", 0.3518, 0.9988, 0.8446], ["O", 0.377, 0.9252, 0.4966], ["O", 0.94, 0.883, 0.704], ["O", 0.1343, 0.4045, 0.3311], ["Mg", 0.6269, 0.6813, 0.5202], ["O", 0.7533, 0.8557, 0.1107], ["Mg", 0.0313, 0.3343, 0.7566], ["O", 0.7712, 0.3292, 0.1001], ["Mg", 0.8465, 0.2609, 0.4369], ["O", 0.7036, 0.1975, 0.3478], ["O", 0.521, 0.2287, 0.1139], ["O", 0.9855, 0.4149, 0.0613], ["O", 0.802, 0.6264, 0.4832], ["Si", 0.0216, 0.6319, 0.7788], ["Mg", 0.1208, 0.8682, 0.7348], ["O", 0.6834, 0.2704, 0.7633], ["Mg", 0.4965, 0.9288, 0.3293], ["O", 0.2768, 0.2127, 0.4444], ["O", 0.1416, 0.5934, 0.09], ["O", 0.768, 0.8042, 0.8627], ["Mg", 0.6505, 0.2839, 0.2131], ["Mg", 0.0395, 0.126, 0.2261], ["Mg", 0.3178, 0.3165, 0.5912], ["O", 0.5222, 0.456, 0.9861], ["Mg", 0.2872, 0.9922, 0.159], ["O", 0.7399, 0.0073, 0.7626], ["Mg", 0.8107, 0.0293, 0.0626], ["Mg", 0.4036, 0.0949, 0.5255], ["O", 0.8937, 0.627, 0.7082], ["O", 0.5622, 0.5333, 0.4339], ["Si", 0.7118, 0.7225, 0.1462], ["O", 0.7406, 0.7073, 0.285], ["O", 0.3548, 0.5492, 0.2237], ["O", 0.461, 0.1851, 0.8869], ["O", 0.1347, 0.9272, 0.301], ["O", 0.2935, 0.4843, 0.54], ["O", 0.4182, 0.8678, 0.1855], ["O", 0.1137, 0.697, 0.6871], ["O", 0.5773, 0.0794, 0.5361], ["O", 0.7923, 0.6311, 0.0677], ["O", 0.9882, 0.161, 0.3866], ["Si", 0.8444, 0.9164, 0.8048], ["Mg", 0.2936, 0.2332, 0.8314], ["O", 0.4925, 0.9347, 0.7637], ["Si", 0.5045, 0.1281, 0.0129], ["Mg", 0.5143, 0.607, 0.2863], ["Si", 0.3924, 0.7798, 0.498], ["O", 0.1343, 0.2742, 0.8923], ["O", 0.6343, 0.057, 0.0076], ["O", 0.0196, 0.7147, 0.9015], ["Si", 0.11, 0.1155, 0.6776], ["Si", 0.3214, 0.1932, 0.3044], ["O", 0.6226, 0.5379, 0.6479], ["O", 0.1771, 0.062, 0.7957], ["O", 0.3806, 0.3876, 0.7911], ["O", 0.3043, 0.4718, 0.0028], ["O", 0.5661, 0.6966, 0.1385], ["O", 0.9142, 0.5153, 0.2856], ["O", 0.498, 0.7565, 0.3998], ["Si", 0.8972, 0.3054, 0.0403], ["Si", 0.0489, 0.8815, 0.1952], ["Mg", 0.5141, 0.2529, 0.7351], ["Mg", 0.2023, 0.9104, 0.4524], ["O", 0.9811, 0.7525, 0.1935], ["O", 0.0531, 0.6023, 0.4393], ["Si", 0.2808, 0.5794, 0.1046], ["O", 0.9506, 0.1738, 0.0731], ["Mg", 0.2983, 0.4498, 0.3638], ["O", 0.9359, 0.9776, 0.1968], ["Mg", 0.1822, 0.6187, 0.5501], ["Mg", 0.6138, 0.9423, 0.6469], ["Mg", 0.8059, 0.8871, 0.2925], ["Mg", 0.9192, 0.6925, 0.3641], ["O", 0.5022, 0.353, 0.5803], ["O", 0.6688, 0.9687, 0.3566], ["O", 0.9755, 0.1386, 0.7298], ["O", 0.8713, 0.37, 0.6948], ["O", 0.6921, 0.7888, 0.635], ["Mg", 0.9552, 0.0145, 0.4825], ["O", 0.8735, 0.2903, 0.8964], ["Si", 0.458, 0.7822, 0.08], ["O", 0.1148, 0.0078, 0.577], ["Mg", 0.8597, 0.4956, 0.5794], ["Mg", 0.4177, 0.7745, 0.7933], ["Si", 0.0206, 0.4771, 0.378]]}, "structure_after_r2scan": {"lattice_angstrom": [[11.057, -0.119, -0.116], [-0.119, 11.324, -0.163], [-0.116, -0.163, 11.451]], "sites_fractional": [["Mg", 0.741, 0.5189, 0.3426], ["Mg", 0.6875, 0.4731, 0.0357], ["O", 0.3356, 0.7047, 0.0544], ["Mg", 0.8802, 0.7778, 0.9931], ["O", 0.6195, 0.4628, 0.2148], ["O", 0.3895, 0.0381, 0.0211], ["O", 0.1384, 0.251, 0.6309], ["Mg", 0.6165, 0.9283, 0.8884], ["Mg", 0.177, 0.7739, 0.9829], ["O", 0.3853, 0.322, 0.2813], ["Mg", 0.4572, 0.391, 0.142], ["O", 0.4124, 0.0816, 0.3259], ["Mg", 0.0275, 0.1282, 0.9035], ["O", 0.7362, 0.484, 0.8628], ["O", 0.7272, 0.3943, 0.4784], ["O", 0.2564, 0.7425, 0.4623], ["Mg", 0.7992, 0.1458, 0.6873], ["Si", 0.4148, 0.4823, 0.8962], ["O", 0.5098, 0.8152, 0.957], ["Mg", 0.1083, 0.2751, 0.453], ["O", 0.4274, 0.603, 0.8271], ["O", 0.0681, 0.5021, 0.8114], ["O", 0.2589, 0.8448, 0.8516], ["O", 0.8133, 0.1032, 0.5169], ["Si", 0.686, 0.0863, 0.437], ["Si", 0.781, 0.3636, 0.8024], ["O", 0.9681, 0.3937, 0.4791], ["O", 0.4287, 0.7146, 0.6205], ["Mg", 0.4281, 0.5409, 0.6613], ["O", 0.3639, 0.1704, 0.672], ["O", 0.1432, 0.8983, 0.1014], ["Mg", 0.7207, 0.6455, 0.7622], ["Mg", 0.1222, 0.435, 0.9604], ["Si", 0.5987, 0.4364, 0.5299], ["O", 0.9008, 0.8558, 0.4342], ["Mg", 0.9682, 0.5745, 0.1353], ["O", 0.2197, 0.1484, 0.2152], ["O", 0.9124, 0.9708, 0.9261], ["Mg", 0.8576, 0.7738, 0.5837], ["Mg", 0.3518, 0.9999, 0.8465], ["O", 0.3843, 0.9234, 0.4994], ["O", 0.9421, 0.8784, 0.7106], ["O", 0.1408, 0.4129, 0.3376], ["Mg", 0.626, 0.6757, 0.5191], ["O", 0.7527, 0.8495, 0.1106], ["Mg", 0.0314, 0.3344, 0.7527], ["O", 0.7678, 0.3248, 0.0951], ["Mg", 0.8478, 0.2632, 0.4358], ["O", 0.7005, 0.1947, 0.3477], ["O", 0.5185, 0.2308, 0.1109], ["O", 0.9857, 0.4157, 0.0627], ["O", 0.7988, 0.6264, 0.4811], ["Si", 0.022, 0.6328, 0.78], ["Mg", 0.1189, 0.8677, 0.7496], ["O", 0.6853, 0.2615, 0.7581], ["Mg", 0.4944, 0.9266, 0.3362], ["O", 0.2767, 0.2175, 0.4436], ["O", 0.1393, 0.5981, 0.0935], ["O", 0.765, 0.8027, 0.8623], ["Mg", 0.6516, 0.2821, 0.2139], ["Mg", 0.0411, 0.1357, 0.2185], ["Mg", 0.3174, 0.3165, 0.5946], ["O", 0.5181, 0.4535, 0.9893], ["Mg", 0.298, 0.997, 0.1564], ["O", 0.7399, 0.002, 0.7611], ["Mg", 0.8136, 0.0289, 0.0637], ["Mg", 0.408, 0.0992, 0.5221], ["O", 0.8919, 0.6273, 0.7078], ["O", 0.5435, 0.5254, 0.4312], ["Si", 0.7115, 0.7167, 0.1442], ["O", 0.7364, 0.7013, 0.2818], ["O", 0.3577, 0.5444, 0.2172], ["O", 0.4597, 0.1808, 0.884], ["O", 0.1167, 0.9343, 0.3239], ["O", 0.2934, 0.4838, 0.5473], ["O", 0.4264, 0.8728, 0.1853], ["O", 0.1177, 0.6973, 0.6934], ["O", 0.5854, 0.0776, 0.5389], ["O", 0.7928, 0.6268, 0.0663], ["O", 0.9895, 0.1727, 0.3744], ["Si", 0.8441, 0.9133, 0.8061], ["Mg", 0.2921, 0.2323, 0.8267], ["O", 0.4891, 0.931, 0.7656], ["Si", 0.5065, 0.1296, 0.0095], ["Mg", 0.5201, 0.6079, 0.2835], ["Si", 0.3938, 0.7778, 0.5002], ["O", 0.1343, 0.2765, 0.8884], ["O", 0.6382, 0.0605, 0.0052], ["O", 0.0192, 0.7167, 0.9022], ["Si", 0.1072, 0.1147, 0.6741], ["Si", 0.3254, 0.1947, 0.3088], ["O", 0.6195, 0.5355, 0.6398], ["O", 0.1768, 0.0606, 0.79], ["O", 0.382, 0.3865, 0.7899], ["O", 0.2985, 0.4803, 0.9939], ["O", 0.563, 0.6923, 0.1345], ["O", 0.9166, 0.5145, 0.2871], ["O", 0.4987, 0.7528, 0.4032], ["Si", 0.8956, 0.3052, 0.0368], ["Si", 0.0469, 0.885, 0.2068], ["Mg", 0.514, 0.2492, 0.7346], ["Mg", 0.203, 0.9072, 0.462], ["O", 0.9779, 0.7552, 0.2017], ["O", 0.0515, 0.608, 0.4464], ["Si", 0.2808, 0.5813, 0.103], ["O", 0.9505, 0.1756, 0.0675], ["Mg", 0.313, 0.4524, 0.3713], ["O", 0.9343, 0.9813, 0.1975], ["Mg", 0.1853, 0.6206, 0.5564], ["Mg", 0.6069, 0.9364, 0.6465], ["Mg", 0.8014, 0.8823, 0.2909], ["Mg", 0.9188, 0.6944, 0.3669], ["O", 0.5016, 0.3423, 0.5756], ["O", 0.6683, 0.9667, 0.3562], ["O", 0.9736, 0.1395, 0.7293], ["O", 0.8698, 0.3728, 0.6916], ["O", 0.6891, 0.7862, 0.6348], ["Mg", 0.9689, 0.0171, 0.451], ["O", 0.8754, 0.2936, 0.8935], ["Si", 0.4614, 0.7848, 0.0804], ["O", 0.1112, 0.0126, 0.5702], ["Mg", 0.8568, 0.4982, 0.5791], ["Mg", 0.4134, 0.7739, 0.8001], ["Si", 0.0239, 0.4819, 0.3819]]}, "run_times": ["r²SCAN and HSE06 on the channel's crystal in our DFT code (4 atoms): 11 s on 16 vCPUs (Intel Xeon).", "melt, quench and vibrations of the glass with PET-MAD, 6 runs (124 atoms): 2,793 to 3,827 s each on 4 vCPUs (AMD EPYC).", "r²SCAN relaxation of the glass in our DFT code, 6 runs (124 atoms): 147 to 289 s each on 16 vCPUs (AMD EPYC, Intel Xeon).", "levels of the glass in our DFT code, once with HSE06 and twice with dielectric-dependent PBE0, 6 runs (124 atoms): 283 to 440 s each on 16 vCPUs (AMD EPYC, Intel Xeon).", "melt and quench of the insulator on the channel with PET-MAD, 10 runs (308 atoms): 787 to 2,483 s each on 16 vCPUs (AMD EPYC, Intel Xeon).", "r²SCAN relaxation of the stack in our DFT code, 10 runs (398 atoms): 310 to 1,416 s each on 16 vCPUs (AMD EPYC, Intel Xeon)."]}